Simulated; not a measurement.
{"material": "amorphous Si₅₆Zr₂₂Ge₁₃Al₉ oxide", "family": "silicate glasses and oxynitrides", "design": {"base": "Si", "second": "Al", "second_percent": 9, "third": "Ge", "third_percent": 13, "fourth": "Zr", "fourth_percent": 22, "nitrogen": 0}, "nominal_atomic_percent": {"Al": 3.05, "Ge": 4.4, "O": 66.16, "Si": 18.95, "Zr": 7.45}, "method": "One cell of this glass, which learned potentials quenched from the melt and DFT then relaxed. One cell's values scatter about the glass's. Springs kept the hot anions from pairing. So fast a quench leaves more disorder than a real glass has, and the composition may really crystallise or unmix. VASP then calculated the cells in r²SCAN+rVV10 at one k-point, without spin. A cell counts as relaxed if no force is over 0.15 eV/Å. A learned potential proposes how the ions follow a strain or a field, and directions in which it slides are pinned. That can leave one cell's modulus a fifth too high. The moduli are Voigt's averages, an upper bound. Neighbours are counted within 1.32 times the cation's usual distance to its three nearest anions, and their means are over the cations. The mean bond length averages each kind of bond's median. The formation energy is from the elements' crystals and molecules, whose runs had their own cutoff and k-meshes, with no correction. The electrons' responses are plain r²SCAN's. The spectrum is of independent electrons on a finer mesh, with the empty bands raised by HSE06's shift. Tauc's line is fitted where α is 30,000 to 200,000 per cm, and no gap is given where it ends well below the cells' lowest transitions. The index is at 633 nm, from ε∞ in a finite field, with that spectrum's dispersion.", "check_against_measurements": {"summary": "Against measurements on dense films and bulk glasses of oxides and oxynitrides, this method's mean error, and its root-mean-square error in a change, were: density 1% low and 5% (45 cases); Young's modulus 18% low and 21% (29 cases); index 1% high and 3% (34 cases); dielectric constant κ 3% low and 37% (76 cases); Tauc gap 13% low and 23% (31 cases, and 1 with no value). Over amorphous materials of all sorts, they were 1% high and 2% for 50 bond lengths, and 1% high and 13% for 53 coordination numbers. No formation energy or thermal conductivity was compared.", "properties": {"density": {"bar": "met", "least_change_taken_as_resolved": "12%"}, "Young's modulus": {"bar": "missed, with an error in a change of 21% (23% among films), against a bar of 11% and 64% for predicting no change", "least_change_taken_as_resolved": "26%"}, "refractive index": {"bar": "missed, with an error in a change of 4.1% among films, against a bar of 3.5% and 19% for predicting no change", "least_change_taken_as_resolved": "7%"}, "dielectric constant κ": {"bar": "missed, with an error in a change of 37% (45% among films), against a bar of 15% and 90% for predicting no change", "least_change_taken_as_resolved": "45%"}, "Tauc gap": {"bar": "missed, with an error in a change of 23%, against a bar of 9% and 39% for predicting no change", "least_change_taken_as_resolved": "26%"}, "mean bond length": {"bar": "missed, with an error in a change of 2.7% among films, against a bar of 2% and 22% for predicting no change", "least_change_taken_as_resolved": "4%"}, "mean coordination number": {"bar": "missed, with an error in a change of 13% (15% among films), against a bar of 10% and 69% for predicting no change", "least_change_taken_as_resolved": "17%"}}}, "atoms_in_the_cell": {"Al": 4, "Ge": 4, "O": 66, "Si": 19, "Zr": 7}, "density_g_per_cm3": 3.069, "youngs_modulus_gpa": 65.499, "mean_coordination": 4.294, "mean_bond_length_angstrom": 1.757, "formation_energy_ev_per_atom": -2.963, "static_dielectric_constant": 6.429, "refractive_index": 1.634, "tauc_gap_ev": 6.086, "bulk_modulus_gpa": 39.374, "shear_modulus_gpa": 26.783, "electronic_dielectric_constant": 2.622, "hse06_gap_between_levels_at_gamma_ev": 5.844, "failures": [], "structure_from_the_learned_potential": {"cubic_cell_side_angstrom": 11.302, "positions_angstrom": {"Al": [[7.537, 10.266, 0.912], [2.803, 3.973, 5.12], [2.182, 9.11, 7.105], [7.001, 10.541, 8.372]], "Ge": [[8.668, 7.226, 5.673], [4.548, 9.3, 9.889], [6.5, 2.186, 8.155], [6.478, 0.128, 5.578]], "O": [[3.084, 4.251, 8.999], [5.915, 1.799, 5.48], [7.302, 1.67, 9.641], [5.471, 7.332, 6.744], [0.987, 10.848, 1.466], [7.916, 8.155, 4.407], [3.285, 9.907, 10.862], [0.362, 3.257, 0.259], [4.8, 2.267, 8.321], [6.151, 1.958, 2.972], [2.161, 1.941, 8.168], [7.213, 8.729, 0.217], [5.325, 10.632, 4.481], [5.827, 10.422, 9.603], [1.474, 2.848, 5.503], [3.43, 1.02, 1.623], [8.62, 10.103, 8.745], [3.286, 1.962, 10.442], [3.21, 0.591, 5.606], [5.266, 2.648, 0.647], [0.881, 6.744, 9.813], [7.254, 6.162, 10.692], [10.195, 10.278, 6.647], [1.727, 10.589, 7.813], [3.657, 9.249, 5.867], [1.084, 7.391, 3.458], [7.056, 0.716, 7.323], [8.841, 0.002, 0.009], [10.13, 9.508, 4.198], [9.505, 4.645, 10.76], [5.731, 6.829, 1.415], [8.611, 5.475, 8.471], [0.715, 0.404, 9.917], [5.13, 7.703, 10.299], [2.752, 10.581, 3.591], [8.28, 9.97, 2.431], [7.825, 2.263, 0.854], [3.906, 8.967, 8.22], [8.611, 8.156, 7.127], [0.128, 3.951, 8.993], [7.712, 5.736, 6.014], [2.062, 5.344, 4.275], [0.885, 5.121, 1.953], [9.515, 3.763, 6.618], [7.979, 10.838, 4.945], [4.15, 8.855, 2.088], [6.025, 4.179, 4.377], [4.859, 6.941, 3.906], [6.978, 3.703, 7.475], [9.574, 7.181, 10.222], [2.821, 3.567, 1.141], [1.039, 2.51, 2.733], [6.089, 9.898, 6.904], [3.892, 4.859, 6.145], [3.774, 2.827, 4.122], [11.16, 1.292, 7.605], [0.921, 5.103, 6.754], [0.369, 0.252, 4.819], [0.958, 9.022, 5.711], [6.281, 0.161, 1.036], [10.278, 6.662, 5.424], [2.063, 7.325, 7.205], [11.206, 8.987, 11.008], [9.809, 2.135, 10.273], [3.166, 6.427, 2.007], [10.869, 8.575, 8.452]], "Si": [[1.252, 3.587, 1.565], [11.106, 10.144, 5.318], [4.501, 7.311, 2.362], [6.366, 1.723, 1.4], [8.274, 4.625, 7.15], [3.374, 2.654, 8.996], [4.905, 8.777, 6.911], [1.138, 0.647, 8.371], [1.818, 6.115, 2.816], [9.585, 9.299, 7.757], [8.696, 5.857, 10.05], [3.693, 2.299, 0.662], [6.372, 7.387, 0.033], [5.43, 2.706, 4.203], [8.526, 9.645, 3.948], [11.001, 7.841, 9.909], [10.634, 3.549, 10.375], [8.409, 1.547, 10.828], [3.756, 10.606, 4.855]], "Zr": [[11.02, 10.885, 0.037], [5.424, 5.789, 5.382], [0.07, 3.144, 7.009], [1.793, 5.654, 8.434], [0.914, 6.858, 5.413], [2.959, 10.378, 1.488], [1.884, 1.283, 4.111]]}}, "structure_relaxed_by_dft": {"cubic_cell_side_angstrom": 11.243, "positions_angstrom": {"Al": [[7.487, 10.218, 0.885], [2.776, 3.94, 5.087], [2.178, 9.05, 7.094], [6.998, 10.525, 8.36]], "Ge": [[8.622, 7.21, 5.634], [4.518, 9.264, 9.861], [6.448, 2.174, 8.065], [6.47, 0.113, 5.556]], "O": [[3.109, 4.208, 8.997], [5.87, 1.783, 5.489], [7.182, 1.627, 9.591], [5.488, 7.293, 6.755], [0.981, 10.817, 1.53], [7.844, 8.127, 4.368], [3.232, 9.904, 10.791], [0.32, 3.192, 0.238], [4.744, 2.196, 8.226], [6.162, 1.931, 2.992], [2.113, 1.934, 8.152], [7.16, 8.68, 0.203], [5.318, 10.56, 4.45], [5.806, 10.375, 9.572], [1.469, 2.792, 5.444], [3.376, 1.045, 1.695], [8.607, 10.062, 8.739], [3.298, 1.901, 10.41], [3.195, 0.59, 5.562], [5.226, 2.669, 0.704], [0.891, 6.689, 9.779], [7.198, 6.122, 10.599], [10.142, 10.232, 6.603], [1.719, 10.526, 7.805], [3.655, 9.186, 5.852], [1.113, 7.384, 3.436], [7.102, 0.723, 7.267], [8.777, 0.02, 11.236], [10.091, 9.409, 4.171], [9.475, 4.662, 10.717], [5.738, 6.756, 1.44], [8.606, 5.45, 8.406], [0.674, 0.407, 9.909], [5.048, 7.653, 10.292], [2.739, 10.469, 3.581], [8.296, 9.926, 2.371], [7.788, 2.272, 0.836], [3.885, 8.926, 8.194], [8.56, 8.128, 7.1], [0.133, 3.948, 8.915], [7.665, 5.721, 5.969], [2.04, 5.287, 4.21], [0.838, 5.132, 1.894], [9.444, 3.724, 6.546], [7.968, 10.808, 4.872], [4.171, 8.803, 2.038], [6.014, 4.167, 4.375], [4.789, 6.916, 3.915], [6.909, 3.72, 7.442], [9.512, 7.188, 10.153], [2.771, 3.572, 1.114], [0.993, 2.529, 2.716], [6.079, 9.87, 6.888], [3.847, 4.831, 6.132], [3.765, 2.82, 4.081], [11.067, 1.269, 7.575], [0.947, 5.043, 6.692], [0.363, 0.247, 4.758], [0.975, 8.972, 5.69], [6.229, 0.168, 1.035], [10.231, 6.636, 5.401], [2.057, 7.269, 7.181], [11.196, 8.935, 10.98], [9.686, 2.176, 10.107], [3.152, 6.387, 1.958], [10.851, 8.542, 8.409]], "Si": [[1.2, 3.588, 1.534], [11.059, 10.08, 5.28], [4.487, 7.254, 2.35], [6.342, 1.73, 1.412], [8.225, 4.608, 7.091], [3.357, 2.607, 8.962], [4.9, 8.736, 6.899], [1.102, 0.632, 8.356], [1.801, 6.09, 2.771], [9.553, 9.259, 7.729], [8.655, 5.849, 9.981], [3.658, 2.297, 0.69], [6.328, 7.328, 0.039], [5.414, 2.694, 4.201], [8.497, 9.594, 3.896], [10.967, 7.801, 9.865], [10.563, 3.545, 10.283], [8.336, 1.553, 10.734], [3.751, 10.532, 4.835]], "Zr": [[10.944, 10.815, 0.098], [5.393, 5.763, 5.385], [0.059, 3.097, 6.926], [1.799, 5.581, 8.402], [0.93, 6.808, 5.385], [2.948, 10.318, 1.492], [1.888, 1.254, 4.024]]}}, "run_times": ["melt and quench on the learned potential PET-MAD-S 1.6 (with VASP's single points, to correct its pressure), 6 runs (100 to 101 atoms): 6,429 to 18,368 s each on 4 vCPUs (AMD EPYC).", "r²SCAN+rVV10 relaxation in VASP, 6 runs (100 to 101 atoms): 475 to 1,329 s each on 16 vCPUs (AMD EPYC, Intel Xeon).", "r²SCAN response to a field in VASP, 4 runs (100 to 101 atoms): 973 to 3,204 s each on 16 vCPUs (AMD EPYC).", "r²SCAN response to a field in VASP (again, by damped steps, as the Born charges had missed their sum rule), 2 runs (100 to 101 atoms): 1,821 to 2,164 s each on 16 vCPUs (AMD EPYC, Intel Xeon).", "r²SCAN+rVV10 force constants in VASP, 4 runs (100 to 101 atoms): 945 to 1,862 s each on 16 vCPUs (AMD EPYC, Intel Xeon).", "r²SCAN+rVV10 elastic constants in VASP, 6 runs (100 to 101 atoms): 1,563 to 3,244 s each on 16 vCPUs (AMD EPYC, Intel Xeon).", "HSE06 levels in VASP, 4 runs (100 to 101 atoms): 204 to 349 s each on 16 vCPUs (AMD EPYC, Intel Xeon).", "r²SCAN optical spectrum in VASP, 4 runs (100 to 101 atoms): 603 to 1,096 s each on 16 vCPUs (AMD EPYC, Intel Xeon)."]}